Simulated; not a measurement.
{"formula": "Cu2CoF6", "space_group": "C2/m", "property": "electronic permittivity and Born charges", "method": {"name": "HSE06 perturbation theory, with the ions held, on the structure from r²SCAN+U (U = 2.3 eV on Co), in its magnetic order and averaged over that order's domains", "program": "dft", "known_error": "In our tests of HSE06 on 15 magnetic insulators, beside four in which it gave no value or didn't finish, the electronic permittivity was typically 6% from the measured one, and no crystal's mean error was much over 10%, except in two compounds of Eu, whose values were 20 and 51% too high."}, "notes": ["The indices and the reflectance, at normal incidence, hold well below the gap and above the vibrations, and the polarisability is by Clausius and Mossotti's relation. A single permittivity is a mean over directions, and the single index and the reflectance follow from the mean electronic permittivity. The principal indices are listed lowest first, and the birefringence is their spread.", "Tensors have x along a and y in the plane of a and b, and a Born tensor is that of the atom at its site's listed position, with a row for each direction of the field. An element's sites are numbered in the structure's order.", "The structure's stability wasn't tested in HSE06.", "The remaining notes are on the crystal's structure and ground state.", "r²SCAN+U can choose the wrong magnetic order, or give one to a crystal that really has none."], "caution": "The crystal's structure or ground state is in some doubt; see the notes after the results.", "values": {"electronic_permittivity": 2.43, "refractive_index": 1.56, "principal_refractive_indices": [1.492, 1.58, 1.603], "birefringence": 0.111, "reflectance_below_the_gap": 0.048, "electronic_polarisability_Å3_per_formula_unit": 8.38, "electronic_permittivity_tensor": [[2.28, 0, 0.11], [0, 2.57, 0], [0.11, 0, 2.44]], "born_charges_e": [{"site": "Cu", "mean": 2.13, "tensor": [[1.94, 0, 0.29], [0, 2.36, 0], [0.27, 0, 2.1]]}, {"site": "Co", "mean": 2.33, "tensor": [[1.99, 0, -0.1], [0, 2.49, 0], [-0.03, 0, 2.51]]}, {"site": "F1", "mean": -1.12, "tensor": [[-1.21, 0, 0.09], [0, -0.6, 0], [0.13, 0, -1.55]]}, {"site": "F2", "mean": -1.09, "tensor": [[-0.8, 0, 0.01], [0, -1.8, 0], [0.02, 0, -0.68]]}, {"site": "F3", "mean": -1.09, "tensor": [[-0.93, 0, -0.34], [0, -1.2, 0], [-0.41, 0, -1.13]]}]}, "structure": {"cell": {"a": 10.532, "b": 3.695, "c": 6.597, "beta": 122.16}, "sites": [["Cu", "4i", 0.1801, 0, 0.6263], ["Co", "2a", 0, 0, 0], ["F", "4i", -0.0068, 0, 0.6953], ["F", "4i", 0.2982, 0, 0.3808], ["F", "4i", 0.3655, 0, 0.9228]], "relaxed_in": "r²SCAN+U (U = 2.3 eV on Co)", "starting_structure": "a calculated one from the Alexandria database"}, "ground_state": {"method": "r²SCAN+U", "program": "dft", "energy_above_hull_meV_per_atom": 69, "magnetic_order": "antiferromagnetic"}, "notes_on_the_results": {"notes": ["The remaining notes are on the crystal's structure and ground state.", "In its magnetic order, a distortion shifts atoms by up to 0.02 Å, which is averaged out in the structure that is given.", "The crystal has moments on Cu, which has no U, and in our tests on such compounds the gap in r²SCAN+U was typically a third of HSE06's."]}, "run_times": {"this_property": ["HSE06 single point (18 atoms, 24 k-points, spin-polarised): 7.0 min on 16 vCPUs (Intel Xeon).", "HSE06 DFPT permittivity and Born charges with their ground state (18 atoms, 24 k-points, further k-points of its own for the field's response, spin-polarised): 3.8 min on 32 vCPUs (Intel Xeon).", "Together these used 3.9 vCPU-hours."]}}